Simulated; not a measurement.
{"formula": "SrNi2P4", "space_group": "I4/mmm", "property": "orbital make-up of the electronic states", "method": {"name": "r²SCAN, with Löwdin's projections of the states", "program": "our DFT code", "known_error": "In our tests on 61 crystals, our DFT code and VASP agreed within 0.05 eV on a centre and 1 point on a share nine times in ten, but another choice of orbitals often changes a share by 10 to 60% of itself, and typically moves a centre by 0.1 eV, or by 0.3 for an early metal's d and 0.7 for a metal's p."}, "notes": ["Our DFT code projects the states on free atoms' orbitals, made orthogonal by Löwdin's method, and our own script averages over energy, so counts and shares are approximate.", "A shell's centre is the mean energy of the middle 80% of its filled states, over all its element's atoms, and its marks are the means around their 10% and 90% points. Its count includes its share of the bonds, so a formally empty shell has one too.", "Energies are from the Fermi level, and states are counted down to −12 eV, or −17 for P 3p. A shell may have gaps between its marks, so its centre is a mean and needn't be a level. Weight in a distant band can pull a mark far out, and the centre too.", "Densities of states are of both spins, and are converged to about 5%, except beside narrow peaks and in dips. Those at the Fermi level are averaged over about 0.1 eV, so beside a steep edge they take in its tail.", "The rest of the states lies in shells that aren't named, such as most elements' outer s, or in no orbital, as between the atoms. Most metals' empty p shells aren't projected on, so their neighbours' counts and shares take in part of that weight.", "The empty d shell of Sr is projected on for the shares, and not for the counts.", "The d shell of Sr is wide enough to take in part of the neighbours' states, so its weight at the Fermi level can be too high."], "structure": {"cell": {"a": 6.563, "c": 5.489}, "sites": [["Sr", "2a", 0, 0, 0], ["Ni", "4d", 0, 0.5, 0.25], ["P", "8j", 0.2608, 0.5, 0]], "relaxed_in": "r²SCAN", "starting_structure": "a calculated one from the Alexandria database"}, "values": {"filled_shells": {"Ni 3d": {"electrons_per_atom": 8.9, "centre_eV": -2.57, "lower_mark_eV": -4.5, "upper_mark_eV": -0.9}, "P 3p": {"electrons_per_atom": 3.7, "centre_eV": -4.76, "lower_mark_eV": -9.0, "upper_mark_eV": -1.4}}, "states_at_the_fermi_level_per_eV_per_atom": 0.3, "mean_states_per_eV_per_atom_in_ranges_from_the_fermi_level": {"−1.5 to 0 eV": 0.55, "−0.3 to 0 eV": 0.41, "0 to 0.3 eV": 0.25, "0 to 1.5 eV": 0.26}, "shares_at_the_fermi_level_percent": {"Ni 3d": 43, "P 3p": 40, "Sr 4d": 6, "the rest": 10}, "states_at_the_fermi_level_per_eV_per_atom_of_its_element": {"Sr 4d": 0.13, "Ni 3d": 0.46, "P 3p": 0.21}}, "ground_state": {"method": "r²SCAN", "program": "our DFT code", "energy_above_hull_meV_per_atom": 0, "magnetic_order": "none"}, "notes_on_the_results": {"notes": ["Within 1.5 eV of the Fermi level the density of states, per eV and atom and averaged over about 0.1 eV, is highest (0.90) at the upper end of that range. Within 1.5 eV of the Fermi level it is lowest (0.15) at +0.95 eV."]}, "run_times": {"this_property": ["Our DFT code, r²SCAN single point with density of states, 2 runs (7 atoms, 9×9×9 k-mesh, 16×16×16 k-mesh for the density of states): 12 to 15 s each on 16 vCPUs (AMD EPYC).", "Of these, the runs added for the analysis of the shells (methods run: r²SCAN) used 4.0 vCPU-minutes.", "Of these, the runs added for the analysis of the Fermi level (methods run: r²SCAN) used 3.2 vCPU-minutes.", "A calculation may also rest on runs that weren't added for it."]}}